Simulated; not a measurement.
{"formula": "ScInS2", "space_group": "R-3m", "property": "point defect", "of": {"defect": "Sc on In's site"}, "method": {"name": "r²SCAN supercell at one k-point, searched from several starting structures in PBEsol, corrected for its size, and set against HSE06's band edges", "program": "VASP 6.6.1, with our DFT code for the band edges and the permittivity, and pydefect 0.10.1 for the correction"}, "notes": ["Charges from +2 to 0 were calculated, in a supercell of 48 atoms whose images lie 10.8 Å apart. There, at one mean-value k-point, away from Γ, VASP relaxed 13 defect structures with PBEsol, and then, with r²SCAN, the best at each charge that the defect held. A relaxation stops, often at its first step in the second functional, once it is predicted to gain under 4 meV more in the first or 8 meV in the second, and that gain is counted. One that runs out of steps may have up to 50 meV left. The size correction (after Kumagai and Oba) uses a static permittivity of 44 to 119 by axis."], "caution": "Some of these results are doubtful; see the notes after them.", "structure": {"cell": {"a": 3.753, "c": 22.289}, "sites": [["Sc", "3a", 0, 0, 0], ["In", "3b", 0, 0, 0.5], ["S", "6c", 0, 0, 0.2691]], "relaxed_in": "r²SCAN", "starting_structure": "a calculated one from the Alexandria database"}, "values": {"host_band_gap_eV": 0.83, "stable_charges": [2, 0], "further_charges_may_be_stable": true, "transition_levels": [{"charges": "+2/0", "above_valence_band_eV": 0.44, "below_conduction_band_eV": 0.39}], "formation_energy_with_fermi_level_at_valence_band_top_eV": {"+2": 0.91, "0": 1.79}, "formation_energy_with_fermi_level_in_mid_gap_eV": 1.74, "growth_for_these_energies": {"favours_the_defect": "most", "chemical_potentials_from_elements_at_0_K_eV": {"Sc": -3.37, "In": 0.0}, "in_equilibrium_with": ["the phases into which the crystal would decompose, in its place", "elemental In", "solid Sc₂S₃ from the Materials Project", "solid InS (structure by analogy)"]}}, "ground_state": {"method": "r²SCAN", "program": "our DFT code", "energy_above_hull_meV_per_atom": 49, "magnetic_order": "none"}, "notes_on_the_results": {"notes": ["Aligned by the mean electrostatic potential, HSE06's valence-band top lies 0.18 eV below r²SCAN's, and its conduction-band bottom 0.04 eV above r²SCAN's, whose gap is 0.62 eV with the supercell's settings. Unless it is said below, a deep level stays put while those edges move, so its depth changes by that edge's shift.", "The level (+2/0) takes more than one electron at once, but there the charge +1 lies 0.00 eV higher with its electron self-trapped (and its self-interaction taken out), so near that a negative U isn't shown.", "At a charge of +2, it has 4 S at 2.52 to 2.73 Å and 2 In at 3.01 Å, where In had 6 S at 3.15 Å and 6 In at 3.75 Å (of which 4 In are now 4.42 to 5.68 Å away and 3 S are now 4.58 to 4.77 Å away), and lies 2.3 Å off the site, and 2 In atoms have moved 0.8 Å away from the defect's site. At a charge of 0, it has 4 S at 2.58 to 2.71 Å and 2 In at 3.03 Å, where In had 6 S at 3.15 Å and 6 In at 3.75 Å (of which 4 In are now 4.41 to 5.86 Å away and 3 S are now 4.69 to 4.84 Å away), and lies 2.4 Å off the site, and 2 In atoms have moved 0.9 Å away from the defect's site.", "These energies put the crystal 49 meV per atom above its competing phases of other formulas, so it is taken as level with them, which narrows the chemical potentials' range or fixes them.", "The following capture's numbers are only for information, and aren't settled, since one of its two states is never stable. At a charge of +1 the defect can capture a hole from the valence-band top, which frees 0.44 eV. The atoms then rearrange, by 24.1 amu^½ Å in mass-weighted distance, and give 0.60 eV to phonons, which is more than that, so it gives off no light. Of that relaxation, 0.34 eV is the correction for the cell's size, mostly for the ions' polarisation beyond it. The motion and its forces are only those within the cell. An atom moves by 1.5 Å or more, so that distance is too long if a like site lies nearer. By the forces that set off that motion, the phonons' mean energy is 28 meV, and so the Huang–Rhys factor is 21. The two states' parabolas cross 0.01 eV up, which is the classical barrier to capture without light. Any error in HSE06's gap passes into these energies. This capture is at the level (+2/+1), 0.44 eV above the valence-band top and 0.39 eV below the conduction-band bottom. That isn't among the levels above, since the state at a charge of +1 misses being stable by 0.00 eV where it comes nearest. In that state the electron traps itself. 85% of its orbital is on one Sc. The Sc's 4 bonds to S, of 2.52 to 2.73 Å, lengthen by between 0.17 and 2.39 Å. The Sc moves 2.24 Å relative to those neighbours.", "Where Sc has a partly filled d or f shell, its levels are less sure, since r²SCAN misplaces such a shell. No run was made at a negative charge, since the search stops where PBEsol shows no level of the defect's own for more electrons, so such a state isn't ruled out.", "With the Fermi level at the valence-band top, the formation energy is 1.35 eV at a charge of +1. By these runs that charge is never stable.", "At a charge of +2 and 0 it has moved so far that it is really an interstitial beside a vacancy. Only the nearest neighbours are listed, so longer bonds may be left out.", "The remaining notes are on the crystal's structure and ground state.", "Another structure of this formula, one built by analogy with a form of TlScS₂, in space group P6_3/mmc, lies 7 meV per atom below the crystal.", "At its size, the gap in r²SCAN is typically 20 to 40% too narrow, by our tests, and can be under half the real one."], "on_the_method": {"known_error": "This sort of defect wasn't checked systematically, but donors' levels deeper than 0.1 eV were 0.4 eV from measured ones on average, and anion vacancies' 0.6 eV; formation energies were 0.5 eV off for Schottky and Frenkel pairs, nearly all in halides, and a like calculation of neutral oxygen vacancies was 0.8 eV off."}}, "run_times": {"this_property": ["Our DFT code, r²SCAN single point, 2 runs (4 atoms): 4 s (100 k-points) and 4 s (400 k-points) on 4 vCPUs (Intel Xeon).", "Our DFT code, HSE06 single point with band energies (4 atoms, 196 k-points, bands at 2 k-points): 23 s on 16 vCPUs (Intel Xeon).", "Our DFT code, r²SCAN single point with band energies (4 atoms, 256 k-points, bands at 4 k-points): 4 s on 4 vCPUs (Intel Xeon).", "Our DFT code, r²SCAN DFPT Γ-point phonons, permittivity and Born charges with their ground state (4 atoms, 196 k-points, further k-points of its own for the field's response): 45 s on 4 vCPUs (Intel Xeon).", "Our DFT code, r²SCAN DFPT Γ-point phonons with their ground state (4 atoms, 722 k-points): 26 s on 16 vCPUs (Intel Xeon).", "pydefect, finite-size charge corrections, 17 runs: 2 to 5 s each on 4 vCPUs, summing to 45 s.", "Its runs, timed or not, include those on the perfect crystal, and any on an element, but not those behind its hull of competing phases."]}}